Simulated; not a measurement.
{"formula": "La2Au4GaSn3", "space_group": "P-4m2", "property": "orbital make-up of the electronic states", "method": {"name": "r²SCAN, with Löwdin's projections of the states", "program": "our DFT code", "known_error": "In our tests on 61 crystals, our DFT code and VASP agreed within 0.05 eV on a centre and 1 point on a share nine times in ten, but another choice of orbitals often changes a share by 10 to 60% of itself, and typically moves a centre by 0.1 eV, or by 0.3 for an early metal's d and 0.7 for a metal's p."}, "notes": ["Our DFT code projects the states on free atoms' orbitals, made orthogonal by Löwdin's method, and our own script averages over energy, so counts and shares are approximate.", "A shell's centre is the mean energy of the middle 80% of its filled states, over all its element's atoms, and its marks are the means around their 10% and 90% points. Its count includes its share of the bonds, so a formally empty shell has one too.", "Energies are from the Fermi level, and states are counted down to −12 eV, or −17 for La 5d, Ga 4s, Ga 4p, Sn 5s and Sn 5p. A shell may have gaps between its marks, so its centre is a mean and needn't be a level. Weight in a distant band can pull a mark far out, and the centre too.", "Densities of states are of both spins, and are converged to about 5%, except beside narrow peaks and in dips. Those at the Fermi level are averaged over about 0.1 eV, so beside a steep edge they take in its tail.", "The rest of the states lies in shells that aren't named, such as most elements' outer s, or in no orbital, as between the atoms. Most metals' empty p shells aren't projected on, so their neighbours' counts and shares take in part of that weight.", "The d shell of La is wide enough to take in part of the neighbours' states, so its weight in the filled states and at the Fermi level can be too high.", "The f shell of La is empty in the free atom, so its count is mixed in from other states, and its weight in the filled states and at the Fermi level depends much on the projection.", "These states are calculated without spin–orbit coupling, which would split Au 5d and Sn 5p."], "values": {"filled_shells": {"La 5d": {"electrons_per_atom": 2.1, "centre_eV": -2.36, "lower_mark_eV": -7.1, "upper_mark_eV": -0.4}, "La 4f": {"electrons_per_atom": 0.2, "centre_eV": -1.61, "lower_mark_eV": -5.4, "upper_mark_eV": -0.2}, "Au 5d": {"electrons_per_atom": 9.6, "centre_eV": -5.23, "lower_mark_eV": -6.3, "upper_mark_eV": -3.8}, "Ga 4s": {"electrons_per_atom": 1.4, "centre_eV": -6.21, "lower_mark_eV": -9.2, "upper_mark_eV": -1.6}, "Ga 4p": {"electrons_per_atom": 2.3, "centre_eV": -3.26, "lower_mark_eV": -7.8, "upper_mark_eV": -0.6}, "Sn 5s": {"electrons_per_atom": 1.4, "centre_eV": -7.86, "lower_mark_eV": -9.9, "upper_mark_eV": -2.4}, "Sn 5p": {"electrons_per_atom": 2.9, "centre_eV": -3.3, "lower_mark_eV": -6.5, "upper_mark_eV": -0.7}}, "states_at_the_fermi_level_per_eV_per_atom": 0.36, "mean_states_per_eV_per_atom_in_ranges_from_the_fermi_level": {"−1.5 to 0 eV": 0.47, "−0.3 to 0 eV": 0.37, "0 to 0.3 eV": 0.37, "0 to 1.5 eV": 0.47}, "shares_at_the_fermi_level_percent": {"La 5d": 32, "Sn 5p": 27, "Au 5d": 10, "Ga 4p": 8, "La 4f": 7, "Sn 5s": 3, "Ga 4s": 3, "the rest": 9}, "states_at_the_fermi_level_per_eV_per_atom_of_its_element": {"La 5d": 0.57, "La 4f": 0.12, "Au 5d": 0.088, "Ga 4s": 0.12, "Ga 4p": 0.29, "Sn 5s": 0.041, "Sn 5p": 0.32}}, "structure": {"cell": {"a": 4.611, "c": 11.057}, "sites": [["La", "2g", 0, 0.5, 0.2472], ["Au", "1a", 0, 0, 0], ["Au", "1b", 0.5, 0.5, 0], ["Au", "2g", 0, 0.5, 0.6254], ["Ga", "1c", 0.5, 0.5, 0.5], ["Sn", "1d", 0, 0, 0.5], ["Sn", "2g", 0, 0.5, 0.8652]], "relaxed_in": "r²SCAN", "starting_structure": "a calculated one from the Alexandria database"}, "ground_state": {"method": "r²SCAN", "program": "our DFT code", "energy_above_hull_meV_per_atom": 10, "magnetic_order": "none"}, "notes_on_the_results": {"notes": ["Within 1.5 eV of the Fermi level the density of states, per eV and atom and averaged over about 0.1 eV, is highest (2.46) at the upper end of that range. Within 1.5 eV of the Fermi level it is lowest (0.22) at +0.90 eV."]}, "run_times": {"this_property": ["Our DFT code, r²SCAN single point with density of states (10 atoms, 256 k-points, 1,176-point k-mesh for the density of states): 39 s on 16 vCPUs (AMD EPYC)."]}}